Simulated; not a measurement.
{"material": "amorphous As₁₀Se₆₂Te₂₈", "family": "infrared chalcogenide glasses", "design": {"base": "Se", "second": "Te", "second_percent": 28, "third": "As", "third_percent": 10, "fourth": null, "fourth_percent": 0}, "nominal_atomic_percent": {"As": 10.0, "Se": 62.0, "Te": 28.0}, "method": "One cell of this glass. A learned potential (a NEP) made a melt of about 100 atoms at 1400 K. The DFT code then cooled it on r²SCAN+rVV10's own forces, from 1200 to 300 K at 14 K/ps under 0.3 GPa, at Γ, with large-core PAW datasets, a cutoff of 300 eV, a smearing of 0.15 eV, steps of 10 fs and a loose convergence of the electrons. It then relaxed the atoms and the volume at 0 K, with its usual datasets. One cell's values scatter about the glass's. The load was chosen to bring six trial glasses near their measured densities when a learned potential cooled them. So fast a quench leaves more disorder than a real glass has, and the composition may really crystallise or unmix. The DFT code calculated the cells in r²SCAN+rVV10 at Γ, without spin. A cell counts as relaxed if no force is over 0.15 eV/Å. A learned potential proposes how the ions follow a strain or a field, and directions in which it slides are pinned. That can leave one cell's modulus a fifth too high. The moduli are Voigt's averages, an upper bound. Neighbours are counted within 0.4 Å of the sum of their covalent radii but not across four-membered rings, and their means are over the atoms. The mean bond length averages each kind of bond's median. The formation energy is from the elements' crystals, in the same build and at the same cutoff but on their own k-meshes, with no correction. The electrons' responses are plain r²SCAN's. ε∞ and the Born charges are by perturbation theory, on a shifted 2×2×2 mesh. The spectrum is the DFT code's, of independent electrons on a 2×2×2 mesh, with the empty bands raised by HSE06's shift. Tauc's line is fitted where α is 100,000 to 400,000 per cm. The index is at 1550 nm, from that spectrum alone. The index leaves out the defects' absorption, below the Tauc gap or under 0.25 eV in r²SCAN. From that cut up to the foot of the range of Tauc's fit, or to 0.2 eV above the cut if that is higher, ε₂ is capped by a curve of Tauc's form, (1 − cut/E)², which is scaled to meet the spectrum there, so that ε₂ falls to zero with no step. That shape is a choice. The cut, and the share of ε₂ that the cap keeps, are the whole glass's. A nearly gapless cell's index can be a fifth from the others'. In plain r²SCAN this cell's gap is 1.02 eV at Γ, but 0.88 eV on the spectrum's mesh, so a gap at Γ overstates its band gap.", "check_against_measurements": "None of these values has been checked against measurements.", "atoms_in_the_cell": {"As": 10, "Se": 62, "Te": 28}, "density_g_per_cm3": 4.644, "youngs_modulus_gpa": null, "mean_coordination": 2.1, "mean_bond_length_angstrom": 2.486, "formation_energy_ev_per_atom": 0.058, "static_dielectric_constant": 10.858, "refractive_index": 2.935, "tauc_gap_ev": null, "bulk_modulus_gpa": null, "shear_modulus_gpa": null, "electronic_dielectric_constant": 8.74, "hse06_gap_between_levels_at_gamma_ev": 1.525, "failures": [], "structure_relaxed_by_dft": {"cubic_cell_side_angstrom": 14.883, "positions_angstrom": {"As": [[5.489, 9.359, 3.056], [12.614, 8.065, 1.576], [11.995, 2.779, 7.894], [8.71, 2.983, 6.075], [11.479, 9.108, 12.782], [6.121, 6.163, 4.903], [13.811, 14.751, 7.577], [4.204, 11.555, 5.621], [2.974, 13.41, 0.884], [5.695, 12.954, 2.964]], "Se": [[12.57, 13.817, 3.937], [7.249, 2.833, 11.687], [14.759, 13.278, 3.234], [11.046, 9.283, 8.908], [5.019, 12.801, 7.446], [5.203, 6.981, 2.831], [5.917, 1.698, 7.349], [7.31, 14.328, 4.102], [1.538, 5.126, 12.546], [2.974, 13.133, 13.371], [14.644, 5.127, 6.582], [13.743, 7.567, 10.081], [8.033, 10.632, 13.383], [13.086, 4.0, 11.924], [8.518, 10.783, 4.14], [3.831, 13.579, 4.387], [5.042, 3.029, 10.926], [14.288, 2.293, 10.777], [5.19, 14.324, 1.058], [1.12, 14.427, 6.564], [13.459, 4.625, 8.556], [5.952, 11.685, 13.18], [7.477, 3.902, 13.777], [2.678, 6.838, 13.691], [0.318, 0.958, 12.469], [10.913, 2.131, 3.312], [13.406, 1.786, 6.215], [1.579, 4.981, 1.845], [13.542, 14.338, 13.223], [7.645, 3.047, 8.213], [9.147, 6.704, 11.922], [4.697, 14.176, 10.551], [8.996, 11.985, 0.178], [2.179, 11.207, 8.975], [8.544, 6.471, 4.73], [9.757, 0.752, 6.073], [12.38, 3.924, 3.27], [11.295, 12.479, 10.729], [2.303, 0.334, 8.444], [6.247, 2.34, 0.17], [12.531, 11.139, 9.189], [9.153, 12.946, 3.525], [4.892, 6.161, 13.333], [13.103, 7.372, 12.35], [13.764, 9.031, 5.93], [1.019, 0.481, 3.156], [4.251, 9.951, 1.065], [2.17, 10.923, 13.041], [1.565, 0.503, 0.873], [8.806, 3.111, 2.45], [3.913, 1.145, 11.787], [7.874, 11.495, 9.562], [14.685, 7.994, 0.336], [4.303, 3.548, 0.767], [10.865, 7.928, 14.784], [7.522, 8.147, 11.098], [7.77, 9.569, 2.241], [2.197, 5.669, 10.309], [9.968, 5.496, 9.996], [6.579, 13.642, 11.902], [10.637, 4.328, 6.658], [3.787, 7.58, 7.544]], "Te": [[10.625, 3.502, 11.403], [10.169, 1.145, 14.541], [0.191, 3.431, 0.356], [13.108, 6.619, 5.242], [9.12, 10.261, 7.649], [10.498, 14.642, 9.636], [12.508, 12.821, 6.281], [9.029, 5.578, 2.396], [2.152, 2.854, 8.487], [4.715, 3.067, 3.298], [6.112, 8.165, 6.633], [2.009, 8.294, 5.913], [11.594, 9.738, 4.735], [14.849, 11.145, 11.837], [12.63, 4.586, 0.833], [2.136, 3.773, 4.045], [1.098, 8.048, 2.551], [1.636, 11.081, 6.591], [2.096, 10.569, 2.323], [5.37, 10.966, 9.188], [12.492, 10.609, 2.27], [9.553, 13.749, 13.219], [12.678, 0.371, 0.554], [8.509, 14.175, 7.739], [1.331, 8.083, 10.026], [4.204, 3.513, 6.706], [5.348, 6.798, 10.87], [12.875, 11.164, 13.78]]}}, "notes_on_the_results": {"why_null": "Values of tauc_gap_ev that aren't known to be sound are left out. Values of youngs_modulus_gpa, bulk_modulus_gpa and shear_modulus_gpa that aren't known to be sound are left out."}, "run_times": ["melt and quench on a learned NEP in LAMMPS, and an anneal on PET-MAD-S 1.6, of which only 4 hot melts are used here, 6 runs (100 atoms): 1,015 to 2,062 s each on 4 vCPUs (AMD EPYC).", "r²SCAN+rVV10 dynamics in the DFT code, for one of a quench's four stages, 16 runs (100 atoms): 180 to 327 s each on one H100.", "r²SCAN+rVV10 relaxation, 4 runs (100 atoms): 130 to 228 s each on 8 vCPUs (AMD EPYC).", "r²SCAN optical spectrum and HSE06 levels in the DFT code, 4 runs (100 atoms): 133 to 194 s each on 16 vCPUs (AMD EPYC).", "r²SCAN+rVV10 elastic constants in the DFT code, with the ions' moves proposed by the learned potential PET-MAD-S 1.6, 4 runs (100 atoms): 222 to 827 s each on 16 vCPUs (AMD EPYC, Intel Xeon).", "r²SCAN response to a field in the DFT code, 4 runs (100 atoms): 21 to 32 s each on one H100.", "r²SCAN+rVV10 force constants in the DFT code, along moves proposed by the learned potential PET-MAD-S 1.6, 4 runs (100 atoms): 188 to 294 s each on 16 vCPUs (AMD EPYC, Intel Xeon)."]}